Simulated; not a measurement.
{"formula": "Ca2PbO4", "space_group": "Pbam", "property": "electric field gradients and quadrupole couplings", "method": {"name": "r²SCAN", "program": "dft", "known_error": "In our tests on 74 crystals, 83 quadrupole couplings of various elements lay typically 10% from the measured ones, and within 25% four times in five, though small ones can be far off."}, "notes": ["The gradients are for atoms at rest. Vzz is the tensor's principal value of largest size. A coupling is the size of eQVzz/h, for the isotope's tabulated quadrupole moment Q (Stone, IAEA, INDC(NDS)-0833, 2021). A site's number counts its element's sites in the structure's order.", "Spin–orbit coupling is left out, which can move the gradients at and beside Pb. In our tests it moved some heavy elements' by next to nothing, and Bi's in Bi₂Se₃ by over half.", "We haven't compared a gradient at Pb with measurement, so the known error doesn't cover it.", "The remaining notes are on the crystal's structure and ground state.", "The gap in r²SCAN is typically 20 to 30% too narrow, by our tests."], "caution": "Some of these results are doubtful; see the notes after them.", "structure": {"cell": {"a": 5.833, "b": 9.781, "c": 3.387}, "sites": [["Ca", "4g", 0.0723, 0.3184, 0], ["Pb", "2b", 0, 0, 0.5], ["O", "4g", 0.2397, 0.0479, 0], ["O", "4h", 0.1399, 0.7995, 0.5]], "relaxed_in": "r²SCAN", "starting_structure": "a measured one from the Crystallography Open Database"}, "values": {"sites": {"Ca": {"Vzz_1e21_V_per_m2": -2.49, "asymmetry": 0.68, "isotope": "43Ca", "quadrupole_coupling_size_MHz": 2.46, "highest_NQR_line_MHz": 0.501}, "Pb": {"Vzz_1e21_V_per_m2": -24.7, "asymmetry": 0.77}, "O1": {"Vzz_1e21_V_per_m2": -5.89, "asymmetry": 0.91, "Vzz_axis": "at 85° to its shortest bond (to Pb)", "isotope": "17O", "quadrupole_coupling_size_MHz": 3.65, "highest_NQR_line_MHz": 0.98}, "O2": {"Vzz_1e21_V_per_m2": 8.57, "asymmetry": 0.02, "Vzz_axis": "towards a neighbouring Pb", "isotope": "17O", "quadrupole_coupling_size_MHz": 5.31, "highest_NQR_line_MHz": 1.59}}}, "ground_state": {"method": "r²SCAN", "program": "dft", "energy_above_hull_meV_per_atom": 0, "magnetic_order": "none"}, "notes_on_the_results": {"notes": ["By Löwdin's projections, O1's p orbital along the axis of Vzz holds 1.78 electrons, and the two across it 1.62 each on average; O2's p orbital along the axis of Vzz holds 1.52 electrons, and the two across it 1.75 each on average. These counts move charge from anions to cations, so they compare only between sites with like neighbours, and to about 0.03 electron. In our tests such counts followed large changes of a gradient, but not always those of about 10%.", "Where the asymmetry is near 1, Vzz's sign and axis say little."]}, "run_times": {"this_property": ["r²SCAN single point with electric field gradients (14 atoms, 210 k-points): 13 s on 4 vCPUs (AMD EPYC).", "r²SCAN single point (14 atoms, 210 k-points): 18 s on 4 vCPUs (AMD EPYC).", "Together these used 2.1 vCPU-minutes."]}}